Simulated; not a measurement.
{"formula": "Ca2Ti2SnO8", "space_group": "C2/m", "property": "Seebeck coefficient against doping and temperature", "of": {"carriers": "electrons"}, "method": {"name": "Boltzmann equation at a constant relaxation time, on HSE06's bands with spin–orbit coupling, as our own script fitted them to its levels and r²SCAN's", "program": "The DFT code and BoltzTraP2 26.3.1", "known_error": "In our only tests with gaps over 1 eV in r²SCAN, on three oxides and TiCoSb, whose gaps reach 2.2 eV, it fell short of all 14 measured coefficients, typically by a third."}, "notes": ["BoltzTraP2 interpolated the bands from 298 k-points that symmetry leaves distinct, and misses further points near the edges by about 1 meV.", "Each mass is that of one parabolic band with as many electrons and the same conductivity or Seebeck coefficient.", "While one sign of carrier conducts, the coefficient depends on how the relaxation time changes with energy, and not on its length. The second set of values has scattering in proportion to the density of states, which in doped crystals missed measurements by more, nearly always falling short, and sometimes had the wrong sign.", "Doping only moves the Fermi level in the static crystal's bands, which is crude at 10²¹ per cm³. Phonon drag and polarons are left out, and whether the crystal can be so doped or so heated isn't calculated.", "The remaining notes are on the crystal's structure and ground state.", "In a wide-gap oxide of Ti, V, Nb, Ta, Mo or W, the gap in r²SCAN is typically 0 to 15% below the measured edge of absorption, by our tests."], "caution": "Some of these results are doubtful; see the notes after them.", "values": {"net_doping_per_cm3": [1e+18, 1e+19, 1e+20, 1e+21], "seebeck_coefficient_microvolt_per_K": {"300 K": [-683, -485, -290, -114], "600 K": [-754, -556, -358, -162], "900 K": [-787, -589, -390, -192]}, "seebeck_coefficient_with_scattering_by_density_of_states_microvolt_per_K": {"300 K": [-619, -421, -232, -84], "600 K": [-715, -517, -320, -135], "900 K": [-756, -558, -360, -164]}, "seebeck_coefficient_by_axis_microvolt_per_K": {"best conducting": {"300 K": [-689, -491, -296, -120], "600 K": [-757, -559, -361, -164], "900 K": [-786, -587, -389, -189]}, "second": {"300 K": [-657, -459, -262, -70], "600 K": [-715, -516, -318, -120], "900 K": [-761, -562, -364, -171]}, "third": {"300 K": [-627, -429, -234, -65], "600 K": [-788, -590, -397, -252], "900 K": [-890, -692, -495, -311]}}, "conductivity_over_relaxation_time_1e18_per_ohm_m_s": {"300 K": [0.012, 0.12, 1.2, 11], "600 K": [0.0095, 0.095, 0.94, 8.6], "900 K": [0.0074, 0.074, 0.73, 6.7]}, "conductivity_over_relaxation_time_by_axis_1e18_per_ohm_m_s": {"best conducting": {"300 K": [0.03, 0.3, 2.9, 28], "600 K": [0.025, 0.25, 2.5, 23], "900 K": [0.02, 0.2, 1.9, 18]}, "second": {"300 K": [0.0047, 0.046, 0.45, 3.3], "600 K": [0.0028, 0.028, 0.28, 2.1], "900 K": [0.0019, 0.019, 0.18, 1.5]}, "third": {"300 K": [0.001, 0.01, 0.096, 0.52], "600 K": [0.00067, 0.0066, 0.065, 0.57], "900 K": [0.00074, 0.0074, 0.074, 0.76]}}, "fermi_level_above_the_conduction_band_bottom_eV": {"300 K": [-0.14, -0.08, -0.02, 0.07], "600 K": [-0.34, -0.22, -0.1, 0.04], "900 K": [-0.56, -0.38, -0.2, -0.01]}, "conductivity_mass_in_electron_masses": {"300 K": [2.4, 2.4, 2.4, 2.7], "600 K": [3.0, 3.0, 3.0, 3.3], "900 K": [3.8, 3.8, 3.8, 4.2]}, "seebeck_mass_in_electron_masses": {"300 K": [4.3, 4.4, 4.4, 4.2], "600 K": [3.8, 3.8, 3.7, 3.4], "900 K": [3.2, 3.2, 3.2, 3.0]}, "highest_power_factor_over_relaxation_time_1e10_W_per_m_K2_s": {"300 K": 15, "600 K": 23, "900 K": 25}, "doping_at_that_power_factor_per_cm3": {"300 K": 6e+20, "600 K": 8e+20, "900 K": 1e+21}, "seebeck_coefficient_at_that_power_factor_microvolt_per_K": {"300 K": -155, "600 K": -185, "900 K": -192}, "gap_of_these_bands_eV": 4.68}, "structure": {"cell": {"a": 11.261, "b": 6.097, "c": 5.239, "beta": 111.3}, "sites": [["Ca", "4i", 0.2757, 0, 0.3326], ["Ti", "4g", 0, 0.269, 0], ["Sn", "2c", 0, 0, 0.5], ["O", "4i", 0.1008, 0, 0.9163], ["O", "4i", 0.3989, 0, 0.0527], ["O", "8j", 0.1064, 0.2267, 0.3835]], "relaxed_in": "r²SCAN", "starting_structure": "a calculated one from the Open Quantum Materials Database"}, "ground_state": {"method": "r²SCAN", "program": "dft", "energy_above_hull_meV_per_atom": 41, "magnetic_order": "none"}, "notes_on_the_results": {"notes": ["The bands are r²SCAN's, corrected by a fit to HSE06's own levels at 42 k-points. Near the edges the fit misses a point that is left out of it by about 7 meV, on average.", "The bands have a gap of 4.68 eV, against a gap of 3.45 eV in r²SCAN with spin–orbit coupling.", "Within 0.3 eV of their bottom, the conduction bands have minima at the zone-boundary point k = (0, 0, 0.5) (one valley) and at the zone-boundary point k = (0, 0, 0.5) (one valley, 0.25 eV higher). Here k is in the reciprocal axes of the conventional cell. Valleys with a barrier of under 15 meV between them count as one.", "The values without an axis are for grains of all orientations side by side. In so low a symmetry the axes are the conductivity's principal ones, which are found anew at each doping and temperature. It can conduct under 5% as well along the third as it does at best, so the coefficient there is of little use.", "The highest power factor is sought among the dopings of 10¹⁷ to 10²¹ per cm³ that give the coefficient the carriers' own sign, and leave the Fermi level within 0.5 eV of the gap. At 900 K it is still rising at one of those limits."]}, "run_times": {"this_property": ["r²SCAN+SOC single point with band energies, 6 runs (13 atoms, 60 k-points): from 5 s (bands at 7 k-points) to 44 s (bands at 96 k-points) on 16 vCPUs, summing to 2.4 min.", "Gaussian-process model of a hybrid's correction to the bands, 3 runs: 3 s each on 4 vCPUs (Intel Xeon), summing to 9 s.", "HSE06+SOC single point with band energies, 2 runs (13 atoms, 30 k-points, light settings): 49 s (bands at 18 k-points) and 1.7 min (bands at 12 k-points) on 16 vCPUs.", "BoltzTraP2, band interpolation and Boltzmann transport (13 atoms, 15 bands, 298 irreducible k-points): 6 s on 4 vCPUs (Intel Xeon).", "BoltzTraP2, band interpolation and search for valleys (13 atoms, 15 bands, 298 irreducible k-points): 2 s on 4 vCPUs (Intel Xeon).", "Together these used 80 vCPU-minutes."]}}